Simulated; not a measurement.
{"formula": "LaAsO3", "space_group": "P2_1/c", "property": "orbital make-up of the electronic states", "method": {"name": "r²SCAN, with Löwdin's projections of the states", "program": "our DFT code", "known_error": "In our tests on 61 crystals, our DFT code and VASP agreed within 0.05 eV on a centre and 1 point on a share nine times in ten, but another choice of orbitals often changes a share by 10 to 60% of itself, and typically moves a centre by 0.1 eV, or by 0.3 for an early metal's d and 0.7 for a metal's p."}, "notes": ["Our DFT code projects the states on free atoms' orbitals, made orthogonal by Löwdin's method, and our own script averages over energy, so counts and shares are approximate.", "A shell's centre is the mean energy of the middle 80% of its filled states, over all its element's atoms, and its marks are the means around their 10% and 90% points. Its count includes its share of the bonds, so a formally empty shell has one too.", "What a shell has below the lowest energy that is counted, as in the 2s bands of N, O and F, is left out, so its count can be short.", "Energies are from the valence-band top, and states are counted down to −12 eV, or −17 for As 4s. A shell may have gaps between its marks, so its centre is a mean and needn't be a level. Weight in a distant band can pull a mark far out, and the centre too.", "The shares of the highest filled and the lowest empty state are means over any states that are degenerate with them. Those within 0.3 eV can differ, since a flatter band nearby can outweigh that state.", "The rest of the states lies in shells that aren't named, such as most elements' outer s, or in no orbital, as between the atoms. Most metals' empty p shells aren't projected on, so their neighbours' counts and shares take in part of that weight.", "The d shell of La is wide enough to take in part of the neighbours' states, so its weight in the filled states can be too high.", "The f shell of La is empty in the free atom, so its count is mixed in from other states, and its weight in the filled states depends much on the projection.", "r²SCAN puts the empty f levels of La too low, so their share of the lowest empty states can be too high.", "The remaining notes are on the crystal's structure and ground state.", "The gap in r²SCAN is typically 20 to 30% too narrow, by our tests."], "structure": {"cell": {"a": 6.48, "b": 7.035, "c": 8.512, "beta": 128.62}, "sites": [["La", "4e", 0.1473, 0.1443, 0.3708], ["As", "4e", 0.3687, 0.6701, 0.6146], ["O", "4e", 0.086, 0.6762, 0.9774], ["O", "4e", 0.2104, 0.0192, 0.9439], ["O", "4e", 0.3728, 0.6039, 0.816]], "relaxed_in": "r²SCAN", "starting_structure": "a calculated one from the Alexandria database"}, "values": {"filled_shells": {"La 5d": {"electrons_per_atom": 1.1, "centre_eV": -3.21, "lower_mark_eV": -5.9, "upper_mark_eV": -1.0}, "La 4f": {"electrons_per_atom": 0.2, "centre_eV": -2.26, "lower_mark_eV": -5.0, "upper_mark_eV": -0.6}, "As 4s": {"electrons_per_atom": 1.2, "centre_eV": -7.14, "lower_mark_eV": -9.6, "upper_mark_eV": -0.4}, "As 4p": {"electrons_per_atom": 1.7, "centre_eV": -3.76, "lower_mark_eV": -5.2, "upper_mark_eV": -0.4}, "O 2p": {"electrons_per_atom": 4.8, "centre_eV": -2.76, "lower_mark_eV": -5.5, "upper_mark_eV": -1.1}}, "shares_within_0.3_eV_of_the_valence_band_top_percent": {"O 2p": 59, "As 4p": 17, "As 4s": 14, "La 5d": 5, "La 4f": 2, "the rest": 4}, "shares_within_0.3_eV_of_the_conduction_band_bottom_percent": {"La 4f": 39, "La 5d": 26, "As 4p": 17, "O 2p": 6, "As 4s": 2, "the rest": 10}, "shares_of_the_highest_filled_state_percent": {"O 2p": 62, "As 4s": 15, "As 4p": 15, "La 5d": 3, "La 4f": 2, "the rest": 4}, "shares_of_the_lowest_empty_state_percent": {"La 4f": 31, "La 5d": 27, "As 4p": 17, "O 2p": 6, "As 4s": 3, "the rest": 16}}, "ground_state": {"method": "r²SCAN", "program": "our DFT code", "energy_above_hull_meV_per_atom": 0, "magnetic_order": "none"}, "run_times": {"this_property": ["Our DFT code, r²SCAN single point with density of states (20 atoms, 4×4×4 k-mesh, 648-point k-mesh for the density of states): 42 s on 16 vCPUs (AMD EPYC)."]}}